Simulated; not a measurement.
{"formula": "CaHf(PO4)2", "space_group": "C2/m", "property": "band gap", "method": {"name": "HSE06, without phonons or spin–orbit coupling, but for the values that name the coupling", "program": "dft"}, "notes": ["The change that spin–orbit coupling makes to the gap is from HSE06 made self-consistent with it.", "Coordinates of k are in the reciprocal axes of the conventional cell."], "caution": "The crystal's structure or ground state is in some doubt; see the notes after the results.", "structure": {"cell": {"a": 8.19, "b": 5.335, "c": 7.172, "beta": 89.69}, "sites": [["Ca", "2a", 0, 0, 0], ["Hf", "2c", 0, 0, 0.5], ["P", "4i", 0.3575, 0, 0.2641], ["O", "4i", 0.2396, 0, 0.4313], ["O", "4i", 0.2763, 0, 0.0777], ["O", "8j", 0.033, 0.2621, 0.7147]], "relaxed_in": "r²SCAN", "starting_structure": "a calculated one, made by putting other elements into a structure from the Materials Project or the Crystallography Open Database and relaxing it with the learned potential PET-OMat"}, "values": {"band_gap_eV": 6.22, "gap_type": "direct", "valence_top_at": "zone-boundary point k = (1, 0, 0)", "conduction_bottom_at": "zone-boundary point k = (1, 0, 0)", "least_direct_gap_eV": 6.22, "band_gap_with_spin_orbit_eV": 6.21, "least_direct_gap_with_spin_orbit_eV": 6.21}, "ground_state": {"method": "r²SCAN", "program": "dft", "energy_above_hull_meV_per_atom": 35, "band_gap_eV": 4.97, "band_gap_with_spin_orbit_eV": 4.96, "magnetic_order": "none"}, "notes_on_the_results": {"notes": ["The remaining notes are on the crystal's structure and ground state.", "The crystal lies 35 meV per atom above another structure of this formula, one built by analogy with a form of CaZrP₂O₈, in space group Pnma."], "on_the_method": {"known_error": "In our tests on 19 crystals other than halides to which it gave over 6 eV, HSE06 missed the measured gap, mostly an edge of absorption, by 0.65 eV on average, and was usually too narrow."}}, "run_times": {"this_property": ["HSE06 single point with band energies, 2 runs (12 atoms): 12 s (24 k-points, bands at 1 k-point) and 17 s (45 k-points, bands at 7 k-points) on 16 vCPUs (AMD EPYC).", "HSE06+SOC single point with band energies (12 atoms, 24 k-points, bands at 1 k-point): 60 s on 16 vCPUs (AMD EPYC).", "Together these used 24 vCPU-minutes."]}}